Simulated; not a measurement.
{"formula": "LiTb2CuO2Se2", "space_group": "P-4m2", "property": "band gap", "method": {"name": "HSE06, without phonons or spin–orbit coupling", "program": "our DFT code", "known_error": "In our tests on 80 compounds of Cu or Ag, HSE06 missed the measured gap by 0.35 eV on average, and was usually too narrow."}, "notes": ["Real 4f levels can lie within the gap, and absorb light below it.", "The remaining notes are on the crystal's structure and ground state.", "Tb is calculated as trivalent, with its 4f electrons held in the core, so their moment and levels are left out. Its PAW file is pslibrary's, regenerated with an added f projector that was set by agreement with VASP."], "structure": {"cell": {"a": 3.9, "c": 8.727}, "sites": [["Li", "1a", 0, 0, 0], ["Tb", "2g", 0, 0.5, 0.3717], ["Cu", "1b", 0.5, 0.5, 0], ["O", "1c", 0.5, 0.5, 0.5], ["O", "1d", 0, 0, 0.5], ["Se", "2g", 0, 0.5, 0.8226]], "relaxed_in": "r²SCAN", "starting_structure": "a calculated one from the Open Quantum Materials Database"}, "values": {"band_gap_eV": 2.94, "gap_type": "direct", "valence_top_at": "Γ", "conduction_bottom_at": "Γ", "least_direct_gap_eV": 2.94}, "ground_state": {"method": "r²SCAN", "program": "our DFT code", "energy_above_hull_meV_per_atom": 4, "band_gap_eV": 2.35, "magnetic_order_without_4f_moments": "none"}, "notes_on_the_results": {"notes": ["The remaining notes are on the crystal's structure and ground state.", "Tb's filled 4f level can really lie above the anions' bands, and narrow the gap greatly. Tb₂O₃'s measured optical gap is 3.8 eV (quoted by Gillen et al., arXiv:1208.0503), while in our test HSE06 gave 5.1 with Tb's 4f shell frozen."]}, "run_times": {"this_property": ["Our DFT code, HSE06 single point with band energies (8 atoms, 64 k-points, bands at 1 k-point): 32 s on 16 vCPUs (Intel Xeon)."]}}